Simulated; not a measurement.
{"formula": "Ba4Ir3O10", "space_group": "Cmce", "property": "vacancy", "of": {"defect": "O vacancy", "site": ["O", "16g", 0.2292, 0.1125, 0.9671], "charge": 0}, "method": {"name": "r²SCAN supercell, relaxed in a fixed cell", "program": "dft", "known_error": "In 25 pure metals the vacancy's energy was 0.3 eV from the measured one on average and up to 1.1 eV off, and O's in twelve oxides 0.8 eV and up to 1.9; no alloy or metallic compound was checked, and of magnetic compounds only two oxides, whose O vacancies were 0.3 and 0.9 eV too high."}, "notes": ["It is in a ferromagnetic supercell of 102 atoms that repeats every 10.9 Å.", "In the compound the chemical potential of O is at most its element's, and wherever it is lower, the vacancy costs less by as much.", "An element's sites are numbered in the order in which the structure lists them.", "The values leave out spin–orbit coupling.", "The remaining notes are on the crystal's structure and ground state.", "Without a U, r²SCAN can turn an insulating oxide or halide with moments into a metal.", "r²SCAN can give a metal moments that are too large, or that the real one lacks, and can choose the wrong order."], "caution": "The crystal's structure or ground state is in some doubt; see the notes after the results.", "values": {"formation_energy_with_its_atom_put_in_its_element_eV": 3.07, "the_same_with_no_atom_moved_eV": 3.54, "element_as": "O₂ molecules", "change_of_net_moment_muB": 0.0}, "structure": {"cell": {"a": 5.775, "b": 13.263, "c": 13.263}, "sites": [["Ba", "8f", 0, 0.0392, 0.3606], ["Ba", "8f", 0, 0.2425, 0.1197], ["Ir", "4a", 0, 0, 0], ["Ir", "8f", 0, 0.121, 0.8514], ["O", "8e", 0.25, 0.3925, 0.25], ["O", "8f", 0, 0.0393, 0.1484], ["O", "8f", 0, 0.2309, 0.339], ["O", "16g", 0.2292, 0.1125, 0.9671]], "relaxed_in": "r²SCAN", "starting_structure": "a measured one from the Crystallography Open Database"}, "ground_state": {"method": "r²SCAN", "program": "dft", "energy_above_hull_meV_per_atom": 0, "magnetic_order": "ferromagnetic", "kind_of_order_is_decided_in_this_method": false}, "notes_on_the_results": {"notes": ["Of the sites that DFT relaxed, the cheapest is O4.", "Relaxing moves the nearest atoms: 2 Ir by 0.09 Å inwards on average. The only distance that shortens by 0.4 Å or more, to under 3.6 Å, is O–O, from 4.16 to 3.54 Å.", "A learned potential (PET-OMat) finds the crystal itself ready to distort, which may be its own error, so DFT started from the undistorted crystal. Other minima weren't looked for, and one may be lower. Also relaxed: O3, 0.11 eV higher (its largest move is O's 0.65 Å); O1, 0.12 eV higher (its largest move is Ir's 0.37 Å and its shortest new contact is Ir–Ir at 3.21 Å); O2, 0.35 eV higher (its largest move is O's 0.23 Å). Part of that comparison is only on the relaxation's coarser k-points.", "The remaining notes are on the crystal's structure and ground state.", "The magnetic order is undecided, since the lowest states are too close to rank with confidence.", "Spin–orbit coupling takes the ground state's density of states at the Fermi level from 0.07 to 0.32 per eV per atom.", "Spin–orbit coupling takes the ground state's largest spin moment from 0.21 to 0.11 μB."]}, "run_times": {"this_property": ["The learned potential PET-OMat, relaxations of a supercell with a vacancy (101 atoms, 4 defect positions): 95 s on 16 vCPUs (Intel Xeon).", "r²SCAN relaxation in a fixed cell (101 atoms, 8 k-points, spin-polarised, 11 steps): 11 s on one H100 GPU.", "r²SCAN relaxation in a fixed cell, 4 runs (8 k-points, spin-polarised): from 2.4 min (101 atoms, 8 steps) to 19 min (101 atoms, 20 steps) on 16 vCPUs, summing to 31 min.", "r²SCAN single point, 2 runs (101 atoms, 8 k-points, spin-polarised): 5 s each on one H100 GPU.", "r²SCAN single point, 5 runs (spin-polarised): from 54 s (34 atoms, 24 k-points) to 5.7 min (101 atoms, 8 k-points) on 4 vCPUs, summing to 17 min.", "r²SCAN single point, 6 runs (101 atoms, spin-polarised): from 93 s (8 k-points) to 5.7 min (32 k-points) on 16 vCPUs (AMD EPYC), summing to 21 min.", "Together these used 15 vCPU-hours and 21 s of an H100.", "Its runs, timed or not, include those on the perfect crystal, but not any shared ones behind its element's energy."]}}